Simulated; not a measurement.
{"formula": "NaLiCuH3", "space_group": "P2_1/m", "property": "relaxed structure and formation energy", "method": {"name": "r²SCAN", "program": "dft", "known_error": "On compounds other than oxides and halides in our tests, it missed measured formation enthalpies by 0.06 eV per atom and volumes by 1.6% on average. Its competing phases and elements may have used any of our builds. Put on one zero, their energies agreed within 0.13 meV per atom in nine of ten, but about one magnetic run in fifty ended in another state."}, "notes": ["A learned potential took the relaxation's first steps, and DFT finished it. No distortion of lower symmetry was looked for, except any that an order of spins or orbitals brings, so the crystal may be unstable against one.", "The hull is built from a list of measured and predicted phases of these elements, in the same method. Most of those were relaxed by a learned potential and then loosely by DFT, which in a few left the potential's cell as it was.", "In our tests the cohesive energies of 22 transition metals missed by 0.4 eV per atom on average, and a compound carries its elements' errors in proportion.", "The formation energy leaves out zero-point energy, which matters with so much hydrogen.", "A label such as H1 counts that element's sites, in the structure's order.", "The formation energy is relative to bcc Na, bcc Li, fcc Cu and H₂ molecules.", "Our list of phases has no other structure of this formula, so none was compared.", "The gap in r²SCAN is typically 20 to 30% too narrow, by our tests."], "structure": {"cell": {"a": 6.425, "b": 3.03, "c": 7.218, "beta": 103.04}, "sites": [["Na", "2e", 0.2026, 0.25, 0.2069], ["Li", "2e", 0.6394, 0.25, 0.1327], ["Cu", "2e", 0.088, 0.25, 0.6231], ["H", "2e", 0.1158, 0.25, 0.8475], ["H", "2e", 0.5656, 0.25, 0.8618], ["H", "2e", 0.8307, 0.25, 0.4682]], "relaxed_in": "r²SCAN", "before_relaxation": {"source": "a calculated one from the Alexandria database", "space_group": "P2_1/m", "cell": {"a": 6.419, "b": 3.043, "c": 7.311, "beta": 103.18}, "sites": [["Na", "2e", 0.2045, 0.25, 0.2073], ["Li", "2e", 0.6408, 0.25, 0.1309], ["Cu", "2e", 0.0905, 0.25, 0.6241], ["H", "2e", 0.1174, 0.25, 0.848], ["H", "2e", 0.5652, 0.25, 0.863], ["H", "2e", 0.8292, 0.25, 0.4682]]}}, "values": {"formation_energy_eV_per_atom": -0.204, "energy_above_hull_meV_per_atom": 65, "cohesive_energy_eV_per_atom": 2.46, "band_gap_eV": 2.35, "gap_is_direct": false, "least_direct_gap_eV": 2.68, "density_g_per_cm3": 2.34, "volume_Å3_per_atom": 11.41, "magnetic_order": "none", "dimensions_of_bonding": 3, "is_polar": false, "nearest_neighbours_Å": {"Cu–H": 1.59, "Li–H": 1.9, "Na–H": 2.26}, "neighbours": {"Na": "7 H (5 at 2.26 to 2.53 and 2 at 2.84 Å)", "Li": "6 H (5 at 1.90 to 2.16 and 1 at 2.46 Å) [LiH₆ octahedron, uneven bonds, angles 75 to 99°]", "Cu": "4 H (1 at 1.59, 1 at 1.77 and 2 at 1.78 Å) and 2 Cu at 2.41 Å (Cu–Cu–Cu 78°) [CuH₄, with angles of 94, 114, 117 and 121°]", "H1": "1 Cu at 1.59 Å, 2 Li at 2.16 Å and 3 Na (2 at 2.50 and 1 at 2.53 Å)", "H2": "3 Li (1 at 1.90 and 2 at 2.01 Å) and 2 Na at 2.26 Å", "H3": "3 Cu (1 at 1.77 and 2 at 1.78 Å), 1 Li at 2.46 Å and 2 Na at 2.84 Å"}, "shortest_distances_of_other_pairs_Å": {"Li–Cu": 2.66, "Li–Li": 2.76, "Na–Cu": 2.88, "Na–Li": 2.97, "Na–Na": 3.03}, "lowest_mixture_of_other_formulas": [{"formula": "Na2CuH3", "space_group": "Cmce", "share_of_atoms": 0.5, "formation_energy_eV_per_atom": -0.225, "structure_is_by_analogy": true}, {"formula": "LiH", "space_group": "Fm-3m", "share_of_atoms": 0.333, "formation_energy_eV_per_atom": -0.468, "structure_is_from": "the Materials Project"}, {"formula": "Cu", "share_of_atoms": 0.083}, {"formula": "H2", "share_of_atoms": 0.083}], "energy_above_that_mixture_meV_per_atom": 65}, "notes_on_the_results": {"notes": ["Through its 7 H, Na shares faces with 2 Na, edges with 2 Na, 4 Li and 3 Cu, and corners with 6 Li and 3 Cu. Through its 6 H, Li shares edges with 4 Na, 4 Li and 2 Cu, and corners with 6 Na and 1 Cu. Through its 4 H, Cu shares edges with 3 Na, 2 Li and 2 Cu, and corners with 3 Na, 1 Li and 2 Cu (Cu–H–Cu 117°).", "No moments survive from a start with parallel spins.", "The band gap is indirect, from a point near k = (0.47, 0.32, −0.52) to a point near k = (0.02, 0, −0.25). The least direct gap lies at a point near k = (0, 0.37, 0.5). Here k is in the reciprocal axes of the conventional cell."]}, "run_times": {"relaxation_and_ground_state": ["The learned potential PET-MAD, first guess at the structure, which DFT may not use (12 atoms): 15 s on 4 vCPUs (Intel Xeon).", "r²SCAN single point, 2 runs (12 atoms): 9 s (72 k-points, spin-polarised) and 12 s (270 k-points) on 4 vCPUs (Intel Xeon).", "r²SCAN relaxation (12 atoms, 72 k-points, 6 steps): 12 s on 4 vCPUs (Intel Xeon).", "r²SCAN single point with band energies (12 atoms, 72 k-points, bands at 148 k-points): 6 s on 16 vCPUs (Intel Xeon).", "r²SCAN single point with band energies, 2 runs (12 atoms, 72 k-points): 6 s (bands at 30 k-points) and 9 s (bands at 59 k-points) on 4 vCPUs (Intel Xeon).", "Together these used 5.8 vCPU-minutes."]}}